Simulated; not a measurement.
{"formula": "RbNaInCl3", "space_group": "P2_1/m", "property": "spin–orbit splittings at the band edges", "method": {"name": "r²SCAN with spin–orbit coupling", "program": "dft", "known_error": "In our tests on 11 semiconductors with no atom heavier than tellurium, r²SCAN's split-off energies were typically 5% under the measured ones (in Carrier and Wei, arXiv:cond-mat/0403409), while its gaps are usually too narrow, and its spin splittings have had only one test against measurement (Sakano et al., arXiv:1205.3005)."}, "notes": ["The bands, and so the gap, were made self-consistent with spin–orbit coupling, with no atom moved.", "The crystal has an inversion, which with time reversal keeps every level twofold, so no band's spins are split.", "Coordinates of k are in the reciprocal axes of the conventional cell.", "The remaining notes are on the crystal's structure and ground state.", "The gap of a halide in r²SCAN+rVV10 is typically 25 to 35% too narrow, by our tests."], "structure": {"cell": {"a": 9.127, "b": 4.294, "c": 10.066, "beta": 93.13}, "sites": [["Rb", "2e", 0.1391, 0.25, 0.1803], ["Na", "2e", 0.1425, 0.25, 0.589], ["In", "2e", 0.6139, 0.25, 0.1765], ["Cl", "2e", 0.139, 0.25, 0.8547], ["Cl", "2e", 0.6161, 0.25, 0.9076], ["Cl", "2e", 0.841, 0.25, 0.5649]], "relaxed_in": "r²SCAN+rVV10", "starting_structure": "a calculated one from the Alexandria database"}, "values": {"r²SCAN_gap_without_the_coupling_eV": 3.64, "r²SCAN_gap_with_the_coupling_eV": 3.62, "valence_top_at": "near k = (0, 0.13, 0)", "conduction_bottom_at": "zone-boundary point k = (0.5, 0, −0.5)", "valence_spin_splitting_meV": 0, "valence_spin_splitting_coefficient_α_eV_Å": 0, "conduction_spin_splitting_meV": 0, "conduction_spin_splitting_coefficient_α_eV_Å": 0}, "ground_state": {"method": "r²SCAN+rVV10", "program": "dft", "energy_above_hull_meV_per_atom": 111, "magnetic_order": "none"}, "notes_on_the_results": {"notes": ["Without the coupling, neither edge is a threefold level that lies clear of the other bands, so no split-off energy is given."]}, "run_times": {"this_property": ["r²SCAN single point, 2 runs (12 atoms): 7 s (24 k-points) and 25 s (108 k-points) on 4 vCPUs (Intel Xeon).", "r²SCAN single point with band energies, 2 runs (12 atoms, 24 k-points): 7 s (bands at 53 k-points) and 19 s (bands at 73 k-points) on 16 vCPUs (Intel Xeon).", "r²SCAN single point with band energies (12 atoms, 24 k-points, bands at 15 k-points): 19 s on 4 vCPUs (Intel Xeon).", "r²SCAN+SOC single point with band energies (12 atoms, 24 k-points, with a search for the band edges over many further k-points): 13 s on 16 vCPUs (Intel Xeon).", "Together these used 14 vCPU-minutes."]}}